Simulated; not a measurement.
{"formula": "K4SnAs2F14", "space_group": "P-1", "property": "electric field gradients and quadrupole couplings", "method": {"name": "r²SCAN", "program": "dft", "known_error": "In our tests on 74 crystals, 83 quadrupole couplings of various elements lay typically 10% from the measured ones, and within 25% four times in five, though small ones can be far off."}, "notes": ["The gradients are for atoms at rest. Vzz is the tensor's principal value of largest size. A coupling is the size of eQVzz/h, for the isotope's tabulated quadrupole moment Q (Stone, IAEA, INDC(NDS)-0833, 2021). A site's number counts its element's sites in the structure's order.", "Spin–orbit coupling is left out, which can move the gradients at and beside Sn. In our tests it moved some heavy elements' by next to nothing, and Bi's in Bi₂Se₃ by over half.", "The remaining notes are on the crystal's structure and ground state.", "The gap of a halide in r²SCAN is typically 25 to 35% too narrow, by our tests."], "caution": "Some of these results are doubtful; see the notes after them.", "structure": {"cell": {"a": 6.732, "b": 7.258, "c": 7.588, "alpha": 92.51, "beta": 90.56, "gamma": 115}, "sites": [["K", "2i", 0.1542, 0.249, 0.5874], ["K", "2i", 0.2911, 0.5578, 0.1334], ["Sn", "1a", 0, 0, 0], ["As", "2i", 0.3623, 0.7867, 0.6716], ["F", "2i", 0.052, 0.7585, 0.0531], ["F", "2i", 0.0818, 0.6096, 0.6695], ["F", "2i", 0.1257, 0.127, 0.2345], ["F", "2i", 0.2644, 0.9219, 0.5061], ["F", "2i", 0.2888, 0.1335, 0.8913], ["F", "2i", 0.4023, 0.5752, 0.7972], ["F", "2i", 0.415, 0.6611, 0.483]], "relaxed_in": "r²SCAN", "starting_structure": "a guess, made by putting other elements into another crystal's structure, and relaxing or resizing it with learned potentials"}, "values": {"sites": {"K1": {"Vzz_1e21_V_per_m2": -1.48, "asymmetry": 0.6, "isotope": "39K", "quadrupole_coupling_size_MHz": 2.16, "highest_NQR_line_MHz": 1.14}, "K2": {"Vzz_1e21_V_per_m2": 1.08, "asymmetry": 0.64, "isotope": "39K", "quadrupole_coupling_size_MHz": 1.57, "highest_NQR_line_MHz": 0.836}, "Sn": {"Vzz_1e21_V_per_m2": 2.02, "asymmetry": 0.83}, "As": {"Vzz_1e21_V_per_m2": -22.8, "asymmetry": 0.33, "Vzz_axis": "at 46° to its shortest bond (to F)", "isotope": "75As", "quadrupole_coupling_size_MHz": 171, "highest_NQR_line_MHz": 87.1}, "F1": {"Vzz_1e21_V_per_m2": 10.6, "asymmetry": 0.01}, "F2": {"Vzz_1e21_V_per_m2": 16.4, "asymmetry": 0.17}, "F3": {"Vzz_1e21_V_per_m2": 11.3, "asymmetry": 0.13}, "F4": {"Vzz_1e21_V_per_m2": 10.9, "asymmetry": 0.12}, "F5": {"Vzz_1e21_V_per_m2": 11.1, "asymmetry": 0.01}, "F6": {"Vzz_1e21_V_per_m2": 9.93, "asymmetry": 0.18}, "F7": {"Vzz_1e21_V_per_m2": 16.2, "asymmetry": 0.2}}}, "ground_state": {"method": "r²SCAN", "program": "dft", "energy_above_hull_meV_per_atom": 0, "magnetic_order": "none"}, "notes_on_the_results": {"notes": ["By Löwdin's projections, As's p orbital along the axis of Vzz holds 0.77 electrons, and the two across it 0.48 each on average. These counts move charge from anions to cations, so they compare only between sites with like neighbours, and to about 0.03 electron. In our tests such counts followed large changes of a gradient, but not always those of about 10%.", "Where the asymmetry is near 1, Vzz's sign and axis say little."]}, "run_times": {"this_property": ["r²SCAN single point with electric field gradients (21 atoms, 120 k-points): 15 s on 16 vCPUs (Intel Xeon).", "r²SCAN single point (21 atoms, 120 k-points): 20 s on 16 vCPUs (Intel Xeon).", "Together these used 9.3 vCPU-minutes."]}}